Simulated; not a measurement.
{"formula": "TaTe2", "space_group": "C2/m", "property": "surface energy and work function", "of": {"face": "(1 0 1)", "termination": "Te, with Te at 1.35 Å, Ta at 1.88 Å, Te at 2.62 Å and Ta at 3.65 Å beneath it as cut"}, "method": {"name": "r²SCAN+rVV10 on a slab", "program": "dft", "known_error": "In our r²SCAN tests, work functions were 0.2 eV too low on average and up to 0.7 (37 faces of 16 crystals), and five elements' mean surface energies within 21% of measurement; compounds' are untested."}, "notes": ["The surface stress is rough: in our test on one face of a metal, it went from 0.8 to 1.9 N/m with the mesh and the thickness.", "Layers, chains or molecules can stay where the learned potential left them, with forces under the limit, so the outer atoms' moves are unsure.", "The cut isn't flat, but goes round some atoms.", "The cut breaks 3.2 Ta–Te (2.88 Å) bonds per nm², for the two new faces together.", "The slab is bare and stoichiometric. A learned potential (PET-OMat) chose its cut and starting positions, from which r²SCAN+rVV10 relaxed it. A reconstruction may have been missed, and no other thickness was tried.", "The values leave out spin–orbit coupling.", "The remaining notes are on the crystal's structure and ground state.", "A crystal with this formula and space group has been made, but this one began from another, predicted structure, and needn't have the same arrangement of atoms."], "caution": "The crystal's structure or ground state is in some doubt; see the notes after the results.", "values": {"surface_energy_J_per_m2": 0.46, "work_function_eV": 5.11, "tensile_surface_stress_averaged_over_directions_N_per_m": 0.4, "outer_atoms_move_out_from_slab_middle_A": {"Te": -0.82}}, "structure": {"cell": {"a": 13.166, "b": 3.659, "c": 7.365, "beta": 111.23}, "sites": [["Ta", "4i", 0.1179, 0, 0.0509], ["Te", "4i", 0.2148, 0, 0.7574], ["Te", "4i", 0.4746, 0, 0.7561]], "relaxed_in": "r²SCAN+rVV10", "starting_structure": "a calculated one from the Alexandria database", "slab": {"atoms": 30, "thickness_A": 13.1, "surface_cell": {"a": 3.66, "b": 17.26, "gamma": 90.0}}}, "ground_state": {"method": "r²SCAN+rVV10", "program": "dft", "energy_above_hull_meV_per_atom": 35, "magnetic_order": "none"}, "notes_on_the_results": {"notes": ["The slab has a gap of 0.16 eV, at whose middle the Fermi level is taken.", "The remaining notes are on the crystal's structure and ground state.", "The crystal lies 35 meV per atom above another structure of this formula, one from the Materials Project in space group C2/m too but with its atoms arranged differently.", "The ground state's bands, in r²SCAN+rVV10, touch or overlap only slightly, and that functional can close a real gap."]}, "run_times": {"this_property": ["The learned potential PET-OMat, first guess at the structure, which DFT may not use (6 atoms): 14 s on 4 vCPUs (AMD EPYC).", "The learned potential PET-OMat, screening and relaxations of candidate slabs, 2 runs (at most 128 atoms): 62 s (1 face) and 1.8 min (14 faces) on 16 vCPUs.", "r²SCAN+rVV10 relaxation in a fixed cell, 2 runs (cell with vacuum): 18 s (12 atoms, 60 k-points, 4 steps) and 2.2 min (30 atoms, 30 k-points, 8 steps) on 16 vCPUs.", "r²SCAN+rVV10 single point, 4 runs: from 21 s (12 atoms, 120 k-points, cell with vacuum) to 96 s (30 atoms, 60 k-points, cell with vacuum) on 16 vCPUs (Intel Xeon), summing to 3.2 min.", "r²SCAN+rVV10 single point with band energies, 2 runs (cell with vacuum): 54 s (12 atoms, 120 k-points, bands at 32 k-points) and 2.8 min (30 atoms, 60 k-points, bands at 21 k-points) on 16 vCPUs.", "Together these used 3.3 vCPU-hours.", "These runs were for 2 cuts of its faces together."]}}